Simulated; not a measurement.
{"formula": "C14H8F6N2", "space_group": "P2_1/c", "property": "electric field gradients and quadrupole couplings", "method": {"name": "r²SCAN+rVV10", "program": "dft", "known_error": "In our tests on 74 crystals, 83 quadrupole couplings of various elements lay typically 10% from the measured ones, and within 25% four times in five, though small ones can be far off."}, "notes": ["The gradients are for atoms at rest. Vzz is the tensor's principal value of largest size. A coupling is the size of eQVzz/h, for the isotope's tabulated quadrupole moment Q (Stone, IAEA, INDC(NDS)-0833, 2021). A site's number counts its element's sites in the structure's order.", "Our tests had no ²H, and no ¹⁴N in a molecule. Where water or a CH₃, NH₃ or NH₄ group turns, a measured coupling is an average, and can be far smaller.", "The remaining notes are on the crystal's structure and ground state.", "In a crystal of molecules, the gap in r²SCAN+rVV10 was typically 35 to 45% narrower than by G₀W₀ in our tests."], "values": {"sites": {"C1": {"Vzz_1e21_V_per_m2": 3.41, "asymmetry": 0.02}, "C2": {"Vzz_1e21_V_per_m2": 3.19, "asymmetry": 0.21}, "C3": {"Vzz_1e21_V_per_m2": 3.24, "asymmetry": 0.07}, "C4": {"Vzz_1e21_V_per_m2": 3.28, "asymmetry": 0.19}, "C5": {"Vzz_1e21_V_per_m2": -2.01, "asymmetry": 0.61}, "C6": {"Vzz_1e21_V_per_m2": -2.18, "asymmetry": 0.75}, "C7": {"Vzz_1e21_V_per_m2": -4.04, "asymmetry": 0.07}, "H1": {"Vzz_1e21_V_per_m2": 2.91, "asymmetry": 0.06, "isotope": "2H", "quadrupole_coupling_size_MHz": 0.201, "highest_NQR_line_MHz": 0.154}, "H2": {"Vzz_1e21_V_per_m2": 2.88, "asymmetry": 0.05, "isotope": "2H", "quadrupole_coupling_size_MHz": 0.199, "highest_NQR_line_MHz": 0.152}, "H3": {"Vzz_1e21_V_per_m2": 2.89, "asymmetry": 0.04, "isotope": "2H", "quadrupole_coupling_size_MHz": 0.199, "highest_NQR_line_MHz": 0.151}, "H4": {"Vzz_1e21_V_per_m2": 2.88, "asymmetry": 0.06, "isotope": "2H", "quadrupole_coupling_size_MHz": 0.199, "highest_NQR_line_MHz": 0.152}, "N": {"Vzz_1e21_V_per_m2": -11.2, "asymmetry": 0.33, "Vzz_axis": "at 58° to its shortest bond (to N)", "isotope": "14N", "quadrupole_coupling_size_MHz": 5.52, "highest_NQR_line_MHz": 4.59}, "F1": {"Vzz_1e21_V_per_m2": 27.5, "asymmetry": 0.05}, "F2": {"Vzz_1e21_V_per_m2": 27.4, "asymmetry": 0.05}, "F3": {"Vzz_1e21_V_per_m2": 27.2, "asymmetry": 0.03}}}, "structure": {"cell": {"a": 4.601, "b": 9.363, "c": 14.585, "beta": 105.61}, "sites": [["C", "4e", 0.0554, 0.1869, 0.0187], ["C", "4e", 0.0546, 0.7408, 0.6488], ["C", "4e", 0.0961, 0.1594, 0.9291], ["C", "4e", 0.1374, 0.7055, 0.9696], ["C", "4e", 0.2435, 0.6487, 0.1374], ["C", "4e", 0.2874, 0.6217, 0.0473], ["C", "4e", 0.3978, 0.5587, 0.2218], ["H", "4e", 0.0228, 0.719, 0.7181], ["H", "4e", 0.1738, 0.1237, 0.0794], ["H", "4e", 0.1752, 0.6832, 0.901], ["H", "4e", 0.2456, 0.0747, 0.9196], ["N", "4e", 0.4842, 0.5096, 0.0411], ["F", "4e", 0.3199, 0.0805, 0.7105], ["F", "4e", 0.2986, 0.0635, 0.2578], ["F", "4e", 0.3274, 0.6022, 0.3016]], "relaxed_in": "r²SCAN+rVV10", "starting_structure": "a measured one from the Crystallography Open Database"}, "ground_state": {"method": "r²SCAN+rVV10", "program": "dft", "energy_above_hull_meV_per_atom": 324, "magnetic_order": "none"}, "notes_on_the_results": {"notes": ["By Löwdin's projections, N's p orbital along the axis of Vzz holds 1.56 electrons, and the two across it 1.06 each on average. These counts move charge from anions to cations, so they compare only between sites with like neighbours, and to about 0.03 electron. In our tests such counts followed large changes of a gradient, but not always those of about 10%.", "The remaining notes are on the crystal's structure and ground state.", "Its volume ends 8% smaller than in the measured structure from which it began. The calculation leaves out thermal and zero-point expansion."]}, "run_times": {"this_property": ["r²SCAN+rVV10 single point with electric field gradients (60 atoms, 64 k-points): 24 s on 16 vCPUs (AMD EPYC).", "r²SCAN+rVV10 single point (60 atoms, 64 k-points): 43 s on 16 vCPUs (AMD EPYC).", "Together these used 18 vCPU-minutes."]}}